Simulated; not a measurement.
{"formula": "ScN", "space_group": "Fm-3m", "property": "point defect", "of": {"defect": "Si on N's site"}, "method": {"name": "r²SCAN supercell at one k-point, searched from several starting structures in PBEsol, corrected for its size, and set against HSE06's band edges, with the energies of the states that are stable or nearly so from a larger supercell of 128 atoms", "program": "VASP 6.6.1, with our DFT code for the band edges and the permittivity, and pydefect 0.10.1 for the correction", "known_error": "Twenty-four acceptors' levels were 0.26 eV from measured ones on average, and mostly too deep; formation energies were 0.5 eV off for Schottky and Frenkel pairs, nearly all in halides, and a like calculation of neutral oxygen vacancies was 0.8 eV off; those tests had no larger supercell, with which 21 acceptors' error fell from 0.22 to 0.16 eV."}, "notes": ["N₂ is taken as no richer than at 1000 K and 1 bar, and all else is at 0 K."], "caution": "Some of these results are doubtful; see the notes after them.", "values": {"host_band_gap_eV": 0.92, "stable_charges": [1, 0, -1], "further_charges_may_be_stable": true, "transition_levels": [{"charges": "+1/0", "above_valence_band_eV": 0.64, "below_conduction_band_eV": 0.28}, {"charges": "0/-1", "above_valence_band_eV": 0.87, "below_conduction_band_eV": 0.05}], "formation_energy_with_fermi_level_at_valence_band_top_eV": {"+1": 4.79, "0": 5.43, "-1": 6.3}, "formation_energy_with_fermi_level_in_mid_gap_eV": 5.25, "growth_for_these_energies": {"favours_the_defect": "most", "chemical_potentials_from_elements_at_0_K_eV": {"Si": 0.0, "N": -2.62}, "in_equilibrium_with": ["solid ScSi from the Materials Project"]}, "unpaired_electrons": {"+1": 2, "0": 1, "-1": 0}}, "structure": {"cell": {"a": 4.498}, "sites": [["Sc", "4a", 0, 0, 0], ["N", "4b", 0.5, 0.5, 0.5]], "relaxed_in": "r²SCAN", "starting_structure": "a measured one from the Crystallography Open Database"}, "ground_state": {"method": "r²SCAN", "program": "our DFT code", "energy_above_hull_meV_per_atom": 0, "magnetic_order": "none"}, "notes_on_the_results": {"notes": ["Charges from +3 to −1 were calculated, in a supercell of 54 atoms whose images lie 9.5 Å apart. There, at one mean-value k-point, away from Γ, VASP relaxed 14 defect structures with PBEsol, and then, with r²SCAN, the best at each charge that the defect held. A relaxation stops, often at its first step in the second functional, once it is predicted to gain under 4 meV more in the first or 8 meV in the second, and that gain is counted. One that runs out of steps may have up to 50 meV left. The size correction (after Kumagai and Oba) uses a static permittivity of 50.", "Aligned by the mean electrostatic potential, HSE06's valence-band top lies 0.38 eV below r²SCAN's, and its conduction-band bottom 0.22 eV above r²SCAN's, whose gap is 0.32 eV with the supercell's settings. Unless it is said below, a deep level stays put while those edges move, so its depth changes by that edge's shift.", "With r²SCAN, VASP also relaxed the states that are stable or nearly so in a larger supercell, of 128 atoms whose images lie 12.7 Å apart, and corrected them likewise. That changed their energies by −0.44 eV at +2, −0.22 eV at +1, −0.07 eV at 0 and −0.03 eV at −1. The results include those changes, while the structures and any other state's energy are the first cell's. Counting from the valence-band top, the first cell alone gave (+2/+1) at 0.21 eV; (+1/0) at 0.48 eV; (0/−1) at 0.83 eV. Not all of that is settled. A still larger cell might move (+2/+1), (+1/0) and the formation energy by up to as much again, either way.", "It isn't clear whether one of its orbitals shifts with a band edge from r²SCAN to HSE06, which leaves its level (+2/+1) unsettled.", "At a charge of −1, it has 6 Sc at 2.40 Å, where N had 6 Sc at 2.25 Å. At a charge of 0, with one unpaired electron and 32% of the atoms' spin on one Si, it has 6 Sc at 2.42 Å, where N had 6 Sc at 2.25 Å. At a charge of +1, with two unpaired electrons, it has 6 Sc at 2.44 Å, where N had 6 Sc at 2.25 Å. At a charge of +2, with three unpaired electrons, it has 6 Sc at 2.46 Å, where N had 6 Sc at 2.25 Å.", "The energy at a charge of +2 turns on whether one of its orbitals shifts with a band edge from r²SCAN to HSE06, so neither that nor its levels are settled. Whether a charge more positive than +1 is stable isn't known, since that turns on an energy that this method can't give.", "These numbers aren't settled, and are only for information. With the Fermi level at the valence-band top, the formation energy came out at 5.97 eV at a charge of +3 and 4.37 eV at +2. Counted from the valence-band top, the runs put the level (+2/+1) at 0.43 eV.", "The level (0/−1) lies inside r²SCAN's own conduction band, and would leave the gap if it moved with that edge to HSE06's. The level (0/−1) lies so near the conduction-band bottom that the charge −1 may not be stable. The charge 0 is stable by only 0.12 eV, which is within this method's error, so it may not be stable at all. Each charge's spin was chosen in PBEsol, at a k-point that splits degenerate levels, so a higher one may be the true one. Only the nearest neighbours are listed, so longer bonds may be left out.", "The remaining notes are on the crystal's structure and ground state.", "In r²SCAN, a gap as narrow as this crystal's is often half the real one, or less."]}, "run_times": {"this_property": ["Our DFT code, r²SCAN single point (2 atoms, 7×7×7 k-mesh): 4 s on 4 vCPUs (AMD EPYC).", "Our DFT code, HSE06 single point with band energies (2 atoms, 9×9×9 k-mesh, bands at 1 k-point): 7 s on 16 vCPUs (AMD EPYC).", "Our DFT code, r²SCAN single point with band energies (2 atoms, 9×9×9 k-mesh, bands at 4 k-points): 3 s on 4 vCPUs (AMD EPYC).", "Our DFT code, r²SCAN DFPT Γ-point phonons, permittivity and Born charges with their ground state (2 atoms, 10×10×10 k-mesh, 14×14×14 k-mesh for the density and further k-points of its own for the field's response): 13 s on 4 vCPUs (AMD EPYC).", "pydefect, finite-size charge corrections, 19 runs: 2 to 3 s each on 4 vCPUs (AMD EPYC), summing to 39 s.", "Its runs, timed or not, include those on the perfect crystal, and any on an element, but not those behind its hull of competing phases."]}}